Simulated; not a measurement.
{"formula": "Sr2YCu2GaO7", "space_group": "Ima2", "property": "lattice thermal conductivity", "of": {"temperature_K": 300}, "method": {"name": "the phonons' Boltzmann equation with three-phonon, four-phonon and isotope scattering but none by spins, and wave-like tunnelling between branches, on forces from r²SCAN", "program": "The DFT code, phono3py 4.13 and FourPhonon 1.3, with our own scripts for the force constants", "known_error": "In our test of r²SCAN near 300 K on 44 crystals that are bonded in three dimensions, it lay typically 13% above single crystals' measured values and 50% above polycrystals', and one in ten was off by a factor of 2. None of those was a metal or a magnet, or held hydrogen."}, "notes": ["The crystal is taken as perfectly ordered, and any mixing of its elements on one kind of site, as in a solid solution, would usually lower the conductivity, and greatly if their masses differ widely.", "The conductivity is a mean over directions, for the perfect lattice as it is at 0 K, whether or not that survives to this temperature.", "The force constants were fitted to the forces in 70 randomly displaced supercells, with Born charges found by perturbation theory with PBEsol+U, on the crystal as relaxed in that, with a U of 7 eV on Cu.", "The forces are those of the antiferromagnetic state that was calculated, at 0 K. Heat that the spins carry is left out, and so is their scattering of phonons. That scattering would lower the lattice's part, above all where the spins are disordered. In our test at 300 K, MnF₂, MnO and MnTe, and NiO and Fe₂O₃ with a U, came out at 0.7 to 1.4 times their measured conductivities, but Cr₂O₃ at 3.4 times.", "The strongest bonds set the cubic forces' share, which says little of a loosely held atom.", "The carriers' medians are weighted by the heat that each mode carries, and that of the free path needn't be the product of the other two. These medians follow whichever modes still carry the heat, so more scattering can raise them.", "Branches are counted from the lowest at each wavevector.", "The phonons' mesh has 294 wavevectors, and a listed mode's share of the heat is that of all its equivalent wavevectors together. The modes nearest Γ also stand for the longer waves that the mesh misses, so their shares, and those of the lowest frequencies, depend on the mesh.", "Tunnelling between branches is in the conductivity, and is left out of the shares of the heat and of the medians.", "The heat capacity and the diffusivity too are the vibrations' alone.", "Wavevectors q are in the reciprocal axes of the conventional cell. After ≡ comes the shortest equivalent one.", "The remaining notes are on the crystal's structure and ground state.", "r²SCAN can choose the wrong magnetic order, or give one to a crystal that really has none."], "caution": "The crystal's structure or ground state is in some doubt; see the notes after the results.", "values": {"conductivity_W_per_m_K": 3.0, "conductivity_by_axis_W_per_m_K": {"a": 2.0, "b": 3.2, "c": 3.8}, "isotopically_pure_conductivity_W_per_m_K": 3.0, "conductivity_in_100_nm_grains_W_per_m_K": 2.5, "conductivity_by_axis_within_one_100_nm_grain_W_per_m_K": {"a": 1.5, "b": 2.8, "c": 3.3}, "frequency_below_which_heat_is_carried_in_100_nm_grains_cm-1": {"50%": 82, "90%": 423}, "percent_of_heat_by_the_lowest_three_branches_in_100_nm_grains": 45, "lattice_thermal_diffusivity_mm2_per_s": 1.1, "isochoric_heat_capacity_MJ_per_m3_K": 2.64, "heat_carriers": {"median_free_path_nm": 9.8, "median_speed_km_per_s": 2.5, "median_lifetime_ps": 4.5, "percent_of_heat_capacity_that_carries_half_the_heat": 1.4}, "frequency_below_which_heat_is_carried_cm-1": {"50%": 67, "90%": 333}, "percent_of_heat_by_frequency_cm-1": {"0 to 100": 64, "100 to 200": 14, "200 to 300": 10, "300 to 400": 3, "400 to 500": 2, "500 to 600": 5, "over 600": 1}, "percent_of_heat_by_branch": {"1": 19, "2": 21, "3": 14, "4": 4, "5": 5, "6": 1, "7 to 78": 36}, "modes_that_carry_the_most_heat": [{"branch": 3, "at": "q = (1/3, 0, 0)", "equivalent_wavevectors": 2, "frequency_cm-1": 27, "speed_km_per_s": 5.5, "lifetime_ps": 31, "percent_of_heat": 3.2}, {"branch": 3, "at": "q = (1/3, 0, 1/7)", "equivalent_wavevectors": 4, "frequency_cm-1": 60, "speed_km_per_s": 4.9, "lifetime_ps": 7.0, "percent_of_heat": 2.1}, {"branch": 2, "at": "q = (1/3, 0, 1/7)", "equivalent_wavevectors": 4, "frequency_cm-1": 34, "speed_km_per_s": 3.3, "lifetime_ps": 15, "percent_of_heat": 2.1}, {"branch": 2, "at": "q = (1/3, 1/7, 0)", "equivalent_wavevectors": 4, "frequency_cm-1": 34, "speed_km_per_s": 3.3, "lifetime_ps": 15, "percent_of_heat": 2.0}, {"branch": 2, "at": "q = (1/3, 0, 0)", "equivalent_wavevectors": 2, "frequency_cm-1": 15, "speed_km_per_s": 3.1, "lifetime_ps": 62, "percent_of_heat": 2.0}, {"branch": 1, "at": "q = (1/3, 0, 0)", "equivalent_wavevectors": 2, "frequency_cm-1": 14, "speed_km_per_s": 2.9, "lifetime_ps": 67, "percent_of_heat": 1.9}, {"branch": 2, "at": "q = (1/3, 1/7, 1/7)", "equivalent_wavevectors": 8, "frequency_cm-1": 45, "speed_km_per_s": 2.8, "lifetime_ps": 11, "percent_of_heat": 1.9}, {"branch": 2, "at": "q = (0, 1/7, 0)", "equivalent_wavevectors": 2, "frequency_cm-1": 31, "speed_km_per_s": 3.4, "lifetime_ps": 20, "percent_of_heat": 1.8}], "heat_capacity_weighted_anharmonic_linewidth_percent_of_frequency": 3.1, "cubic_forces_at_classical_thermal_displacements_percent_of_harmonic": 19, "four_phonon_percent_of_heat_carrying_phonons_scattering": 8, "tunnelling_percent_of_conductivity": 21}, "structure": {"cell": {"a": 22.901, "b": 5.462, "c": 5.369}, "sites": [["Sr", "8c", 0.1508, 0.0151, 0], ["Y", "4a", 0, 0, 0.0025], ["Cu", "8c", 0.0713, 0.5007, 0.0029], ["Ga", "4b", 0.25, 0.5699, 0.96], ["O", "4b", 0.25, 0.617, 0.6096], ["O", "8c", 0.062, 0.2466, 0.2497], ["O", "8c", 0.0644, 0.7474, 0.2556], ["O", "8c", 0.176, 0.0416, 0.5241]], "relaxed_in": "r²SCAN", "starting_structure": "a calculated one from the Materials Project"}, "ground_state": {"method": "r²SCAN", "program": "dft", "energy_above_hull_meV_per_atom": 0, "magnetic_order": "antiferromagnetic"}, "notes_on_the_results": {"notes": ["The conductivity would be 8% higher without four-phonon scattering, and unchanged in the relaxation-time approximation.", "Our own correction for the longest sound waves, which phono3py's mesh samples poorly, gives 8% of the conductivity.", "The grains' walls are taken to scatter every phonon. The conductivity in grains includes 0.64 W/(m K) of tunnelling, which was calculated again with the walls' scattering added to the modes' widths. The values by axis within one grain include tunnelling.", "Tunnelling isn't calculated again for the mean values without four-phonon scattering and with one isotope of each element, but is held at 0.64 W/(m K).", "By the fitted force constants, the lowest optical mode at Γ is 78 cm⁻¹, moving the atoms mostly along c, with 81% of its kinetic energy on Sr and 13% on Cu; and the lowest mode of the waves that double the cell, at the zone-boundary point q = (0, 0, 1) ≡ (1, 0, 0), is 38 cm⁻¹, moving the atoms mostly along c, with 32% of its kinetic energy on Cu, 27% on Y, 25% on Sr and 17% on O. Under 40 cm⁻¹ the fit can be off by tens of cm⁻¹, and can hide a weak instability. A mode can be low because its atoms are heavy, so these shares needn't show which atom is held most loosely.", "A separate calculation of its harmonic spectrum, by frozen waves, found no imaginary mode at its own wavevectors.", "The remaining notes are on the crystal's structure and ground state.", "Without a U, the gap in r²SCAN of a compound with moments on an open d shell can be several times too narrow."]}, "run_times": {"this_property": ["Drawing of randomly displaced supercells: 2 s on 4 vCPUs (AMD EPYC).", "r²SCAN single point, 74 runs (spin-polarised): from 25 s (78 atoms, 6 k-points) to 4.3 min (130 atoms, 20 k-points) on 16 vCPUs, summing to 93 min.", "PBEsol+U single point, 2 runs (26 atoms, 25 k-points, spin-polarised): 37 to 47 s each on 4 vCPUs (AMD EPYC).", "PBEsol+U single point (26 atoms, 147 k-points, spin-polarised): 43 s on 16 vCPUs (AMD EPYC).", "PBEsol+U search for the lowest filling of the orbitals (26 atoms, 9 k-points, spin-polarised, light settings): 28 s on 4 vCPUs (AMD EPYC).", "PBEsol+U relaxation (26 atoms, 25 k-points, spin-polarised, 8 steps): 57 s on 16 vCPUs (AMD EPYC).", "PBEsol+U single point with band energies, 3 runs (26 atoms, 147 k-points, spin-polarised): from 69 s (bands at 15 k-points) to 2.2 min (bands at 155 k-points) on 16 vCPUs (AMD EPYC), summing to 4.8 min.", "PBEsol+U DFPT permittivity and Born charges with their ground state (26 atoms, 64 k-points, further k-points of its own for the field's response, spin-polarised): 3.6 min on 16 vCPUs (AMD EPYC).", "phono3py and FourPhonon, phonon Boltzmann transport with three-phonon scattering and randomly sampled four-phonon processes, after a fit of force constants to given forces (26 atoms, 294 three-phonon q-points): 29 min on 16 vCPUs (AMD EPYC).", "Together these used 35 vCPU-hours."]}}